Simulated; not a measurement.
{"formula": "Be(H2PO2)2", "space_group": "P4_12_12", "property": "point defect", "of": {"defect": "interstitial Li"}, "method": {"name": "r²SCAN+rVV10 supercell at one k-point, searched from several starting structures in PBEsol, corrected for its size, and set against HSE06's band edges", "program": "VASP 6.6.1, with our DFT code for the band edges and the permittivity, and pydefect 0.10.1 for the correction"}, "notes": ["Charges from +1 to −1 were calculated, in a supercell of 176 atoms whose images lie 10.0 Å apart. There, at one mean-value k-point, away from Γ, VASP relaxed seven defect structures with PBEsol, and then, with r²SCAN+rVV10, the best at each charge that the defect held. A relaxation stops, often at its first step in the second functional, once it is predicted to gain under 4 meV more in the first or 8 meV in the second, and that gain is counted. One that runs out of steps may have up to 50 meV left. The size correction (after Kumagai and Oba) uses a static permittivity of 3.9 to 4.2 by axis.", "Only its likeliest places were calculated, so a lower one may have been missed. Only the nearest neighbours are listed, so longer bonds may be left out. HSE06 often makes so wide a gap too narrow, by a few tenths of an eV or, in the widest, by over 2 eV, so levels may lie further from one edge or both than is given, and one just inside the true gap may be missed. The edges' error also passes into the formation energies of charged states, and of those with a shallow or localised carrier.", "The remaining notes are on the crystal's structure and ground state.", "The gap in r²SCAN+rVV10 is typically 20 to 30% too narrow, by our tests."], "caution": "Some of these results are doubtful; see the notes after them.", "structure": {"cell": {"a": 4.998, "c": 19.024}, "sites": [["Be", "4a", 0.01, 0.01, 0], ["H", "8b", 0.0075, 0.1623, 0.1851], ["H", "8b", 0.018, 0.4378, 0.3543], ["P", "8b", 0.0036, 0.4411, 0.1752], ["O", "8b", 0.0565, 0.2197, 0.9362], ["O", "8b", 0.0617, 0.7113, 0.9715]], "relaxed_in": "r²SCAN+rVV10", "starting_structure": "a measured one from the Crystallography Open Database"}, "values": {"host_band_gap_eV": 7.52, "stable_charges": [1], "further_charges_may_be_stable": true, "transition_levels": [], "formation_energy_with_fermi_level_at_valence_band_top_eV": {"+1": -2.04}, "formation_energy_with_fermi_level_in_mid_gap_eV": 1.72, "growth_for_these_energies": {"chemical_potentials_from_elements_at_0_K_eV": {"Li": -2.83}, "in_equilibrium_with": ["the phases into which the crystal would decompose, in its place", "solid PH₃ from our own calculations", "solid BeP₂O₆ from the Materials Project", "solid Be₃(PO₄)₂·2H₂O from the Materials Project", "solid P₁₅H (structure by analogy)", "solid LiBePO₄ (structure by analogy)"]}}, "ground_state": {"method": "r²SCAN+rVV10", "program": "our DFT code", "energy_above_hull_meV_per_atom": 32, "magnetic_order": "none"}, "notes_on_the_results": {"notes": ["Aligned by the mean electrostatic potential, HSE06's valence-band top lies 0.71 eV below r²SCAN+rVV10's, and its conduction-band bottom 0.39 eV above r²SCAN+rVV10's, whose gap is 6.42 eV with the supercell's settings. Unless it is said below, a deep level stays put while those edges move, so its depth changes by that edge's shift.", "At a charge of +1, it has 4 O at 2.08 to 2.11 Å and 2 H at 2.33 Å. At a charge of −1, it has 3 O at 1.97 to 2.10 Å and 4 H at 2.16 to 2.36 Å, and 2 H atoms have moved 1.7 to 2.0 Å off their sites.", "By these energies the crystal can't form from H₂ and O₂ at 1000 K and 1 bar (−0.71 eV for H and −1.10 eV for O), so, of the growths that its competing phases allow, the one that needs the least of those gases is taken, whether or not it is the best. These energies put the crystal 32 meV per atom above its competing phases of other formulas, so it is taken as level with them, which narrows the chemical potentials' range or fixes them. From its element at 0 K, whatever else that would form, it costs 2.83 eV less.", "The following capture's numbers are only for information, and aren't settled, since the energy of one of its two charges isn't. At a charge of −1 the defect can capture a hole from the valence-band top, which frees 4.91 eV. The atoms then rearrange, by 21.4 amu^½ Å in mass-weighted distance, and give 1.75 eV to phonons, so the emission peaks at 3.16 eV. Of that relaxation, 0.17 eV is the correction for the cell's size, mostly for the ions' polarisation beyond it. The motion and its forces are only those within the cell. An atom moves by 1.5 Å or more, so that distance is too long if a like site lies nearer. By the forces that set off that motion, the phonons' mean energy is 63 meV, and so the Huang–Rhys factor is 28. That makes the band 0.78 eV wide at half its height in the cold, and 0.85 eV at 300 K. The two states' parabolas cross 1.4 eV up, which is the classical barrier to capture without light. Any error in HSE06's gap passes into these energies. This capture is at the level (0/−1), 4.91 eV above the valence-band top and 2.61 eV below the conduction-band bottom. That isn't among the levels above, since the state at a charge of 0 misses being stable by 0.40 eV where it comes nearest. In that state, with one unpaired electron and 44% of the atoms' spin on one P, it has 1 H at 1.89 Å and 4 O at 2.02 to 2.47 Å, and one H atom has moved 1.2 Å off its site.", "At a charge of −1 the defect has more electrons than its kind usually holds. The extra electrons may be trapped on the host's atoms beside it, and no run shows whether they would be lower if trapped far away.", "A charge more negative than 0 would be unusual for this defect, and isn't counted. Whether a charge more negative than +1 is stable isn't known, since that turns on an energy that this method can't give.", "These numbers aren't settled, and are only for information. With the Fermi level at the valence-band top, the formation energy came out at 3.67 eV at a charge of 0 and 8.58 eV at −1. Counted from the valence-band top, the runs put the level (+1/−1) at 5.31 eV.", "With the Fermi level less than 2.04 eV above the valence-band top its energy is below zero, so it would form until it had pushed the Fermi level back.", "The remaining notes are on the crystal's structure and ground state.", "Its volume ends 6% smaller than in the measured structure from which it began. The calculation leaves out thermal and zero-point expansion."], "on_the_method": {"known_error": "This sort of defect wasn't checked systematically, but donors' levels deeper than 0.1 eV were 0.4 eV from measured ones on average, and anion vacancies' 0.6 eV; formation energies were 0.5 eV off for Schottky and Frenkel pairs, nearly all in halides, and a like calculation of neutral oxygen vacancies was 0.8 eV off."}}, "run_times": {"this_property": ["Our DFT code, r²SCAN single point (44 atoms, 32 k-points): 18 s on 4 vCPUs (AMD EPYC).", "Our DFT code, r²SCAN single point (44 atoms, 98 k-points): 16 s on 16 vCPUs (AMD EPYC).", "Our DFT code, r²SCAN single point with band energies (44 atoms, 32 k-points, bands at 26 k-points): 21 s on 16 vCPUs (AMD EPYC).", "Our DFT code, r²SCAN single point with band energies (44 atoms, 32 k-points, bands at 3 k-points): 21 s on 4 vCPUs (AMD EPYC).", "Our DFT code, HSE06 single point (44 atoms, 16 k-points): 65 s on 16 vCPUs (Intel Xeon).", "Our DFT code, r²SCAN single point with band energies (44 atoms, 36 k-points, bands at 4 k-points): 23 s on 4 vCPUs (Intel Xeon).", "Our DFT code, r²SCAN DFPT Γ-point phonons, permittivity and Born charges with their ground state (44 atoms, 32 k-points, further k-points of its own for the field's response): 2.6 min on 16 vCPUs (Intel Xeon).", "pydefect, finite-size charge corrections, 8 runs: 2 to 4 s each on 4 vCPUs, summing to 23 s.", "Its runs, timed or not, include those on the perfect crystal, and any on an element, but not those behind its hull of competing phases."]}}